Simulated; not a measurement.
{"series": "Crystals in Fm-3m with 1 Au and 2 X in the primitive cell: Hall coefficients", "what_changes": "the element X, and at times its site or the structure's type", "about": "These values are gathered from the members' own records, and the series may have further members that aren't given here. A pair of members is compared in the methods that have both. The methods disagree on it if two put it in opposite orders, each by more than any stated margin, and it's otherwise too close to tell if one is within that margin. Signs are counted likewise. A percentage is null where the mean size is within the margin. Agreement between methods doesn't show that they're right.", "quantities": [{"quantity": "the mean weak-field Hall coefficient at 295 K, for equal mean free paths, in 1e-10 m³/C", "methods_and_checks": ["Plane-wave PAW DFT, on perfect crystals at zero pressure, some of which may really be disordered, or stable only at another pressure or temperature. The main method is r²SCAN. Every method takes the main one's 0 K lattice. The transport is semiclassical, and the scattering isn't calculated: all states are assumed to have equal paths. The mean is a third of the Hall tensor's trace, and is negative for electrons. Our Hall coefficients missed their lab check, which was fixed beforehand for equal paths. In 15 nonmagnetic compounds at room temperature, two of them silicides and none an aluminide, the main method's differed from the measured ones by a median 59%, with one sign wrong, and 5 of 14 elements' signs were wrong too. For equal times the compounds' differed by 57%, with no sign wrong. With the phonons' own scattering they differed by 39%, with no sign wrong, in the 14 that gave a value. Most of the measurements are of films or were read off figures, and three doubtful ones were left out. Other studies of three of our worst misses, which we looked for only afterwards, differ from those used by up to tenfold and lie nearer to ours, so these figures may overstate our errors up to twofold."], "members": [{"member": "AuAl2 (Fm-3m)", "r²SCAN": 1.96, "PBEsol": 1.9, "LAK": 1.97, "HSE06": 1.94, "r²SCAN with spin–orbit coupling": 2.32}, {"member": "AuGa2 (Fm-3m)", "note": "In r²SCAN its bands' parts of the mean Hall coefficient for equal paths nearly cancel, so unequal scattering could change even its sign.", "r²SCAN": 0.193, "PBEsol": 0.134, "LAK": 2.05, "HSE06": 0.178, "r²SCAN with spin–orbit coupling": 0.629}, {"member": "AuIn2 (Fm-3m)", "note": "In r²SCAN its bands' parts of the mean Hall coefficient for equal paths nearly cancel, so unequal scattering could change even its sign.", "r²SCAN": 0.601, "PBEsol": 0.333, "LAK": 1.09, "HSE06": 0.602, "r²SCAN with spin–orbit coupling": 0.794}], "agreement": {"margin": 0.05, "all methods": {"on_each_member's_sign": {"agree": 3, "disagree": 0}, "on_each_pair's_order": {"agree": 1, "disagree": 2}}, "PBEsol against r²SCAN": {"on_each_member's_sign": {"agree": 3, "disagree": 0}, "on_each_pair's_order": {"agree": 3, "disagree": 0}, "mean_difference": -0.129, "mean_absolute_difference_as_percent_of_the_mean_size": 14.1, "mean_absolute_difference_in_changes_between_members_as_percent_of_their_mean_size": 11.8}, "LAK against r²SCAN": {"on_each_member's_sign": {"agree": 3, "disagree": 0}, "on_each_pair's_order": {"agree": 1, "disagree": 2}, "mean_difference": 0.785, "mean_absolute_difference_as_percent_of_the_mean_size": 85.5, "mean_absolute_difference_in_changes_between_members_as_percent_of_their_mean_size": 104.5}, "HSE06 against r²SCAN": {"on_each_member's_sign": {"agree": 3, "disagree": 0}, "on_each_pair's_order": {"agree": 3, "disagree": 0}, "mean_difference": -0.0113, "mean_absolute_difference_as_percent_of_the_mean_size": 1.3, "mean_absolute_difference_in_changes_between_members_as_percent_of_their_mean_size": 1.2}, "r²SCAN with spin–orbit coupling against r²SCAN": {"on_each_member's_sign": {"agree": 3, "disagree": 0}, "on_each_pair's_order": {"agree": 3, "disagree": 0}, "mean_difference": 0.33, "mean_absolute_difference_as_percent_of_the_mean_size": 35.9, "mean_absolute_difference_in_changes_between_members_as_percent_of_their_mean_size": 13.8}}}, {"quantity": "the mean weak-field Hall coefficient at 295 K, for equal relaxation times, in 1e-10 m³/C", "methods_and_checks": ["Plane-wave PAW DFT, on perfect crystals at zero pressure, some of which may really be disordered, or stable only at another pressure or temperature. The main method is r²SCAN. Every method takes the main one's 0 K lattice. The transport is semiclassical, and the scattering isn't calculated: all states are assumed to have equal times. The mean is a third of the Hall tensor's trace, and is negative for electrons. Our Hall coefficients missed their lab check, which was fixed beforehand for equal paths. In 15 nonmagnetic compounds at room temperature, two of them silicides and none an aluminide, the main method's differed from the measured ones by a median 59%, with one sign wrong, and 5 of 14 elements' signs were wrong too. For equal times the compounds' differed by 57%, with no sign wrong. With the phonons' own scattering they differed by 39%, with no sign wrong, in the 14 that gave a value. Most of the measurements are of films or were read off figures, and three doubtful ones were left out. Other studies of three of our worst misses, which we looked for only afterwards, differ from those used by up to tenfold and lie nearer to ours, so these figures may overstate our errors up to twofold."], "members": [{"member": "AuAl2 (Fm-3m)", "r²SCAN": 1.6, "PBEsol": 1.58, "LAK": 1.6, "HSE06": 1.54, "r²SCAN with spin–orbit coupling": 1.7}, {"member": "AuGa2 (Fm-3m)", "note": "In r²SCAN its bands' parts of the mean Hall coefficient for equal paths nearly cancel, so unequal scattering could change even its sign.", "r²SCAN": 1.05, "PBEsol": 0.827, "LAK": 1.57, "HSE06": 1.06, "r²SCAN with spin–orbit coupling": 1.22}, {"member": "AuIn2 (Fm-3m)", "note": "In r²SCAN its bands' parts of the mean Hall coefficient for equal paths nearly cancel, so unequal scattering could change even its sign.", "r²SCAN": 1.03, "PBEsol": 0.752, "LAK": 1.95, "HSE06": 1.06, "r²SCAN with spin–orbit coupling": 1.12}], "agreement": {"margin": 0.05, "all methods": {"on_each_member's_sign": {"agree": 3, "disagree": 0}, "on_each_pair's_order": {"agree": 0, "disagree": 2, "too_close_to_tell": 1}}, "PBEsol against r²SCAN": {"on_each_member's_sign": {"agree": 3, "disagree": 0}, "on_each_pair's_order": {"agree": 2, "disagree": 0, "too_close_to_tell": 1}, "mean_difference": -0.174, "mean_absolute_difference_as_percent_of_the_mean_size": 14.2, "mean_absolute_difference_in_changes_between_members_as_percent_of_their_mean_size": 45.3}, "LAK against r²SCAN": {"on_each_member's_sign": {"agree": 3, "disagree": 0}, "on_each_pair's_order": {"agree": 0, "disagree": 1, "too_close_to_tell": 2}, "mean_difference": 0.48, "mean_absolute_difference_as_percent_of_the_mean_size": 39.1, "mean_absolute_difference_in_changes_between_members_as_percent_of_their_mean_size": 161.4}, "HSE06 against r²SCAN": {"on_each_member's_sign": {"agree": 3, "disagree": 0}, "on_each_pair's_order": {"agree": 2, "disagree": 0, "too_close_to_tell": 1}, "mean_difference": -0.00667, "mean_absolute_difference_as_percent_of_the_mean_size": 2.7, "mean_absolute_difference_in_changes_between_members_as_percent_of_their_mean_size": 15.8}, "r²SCAN with spin–orbit coupling against r²SCAN": {"on_each_member's_sign": {"agree": 3, "disagree": 0}, "on_each_pair's_order": {"agree": 2, "disagree": 0, "too_close_to_tell": 1}, "mean_difference": 0.12, "mean_absolute_difference_as_percent_of_the_mean_size": 9.8, "mean_absolute_difference_in_changes_between_members_as_percent_of_their_mean_size": 14.0}}}, {"quantity": "the mean weak-field Hall coefficient at 295 K, for the phonons' own scattering, in 1e-10 m³/C", "methods_and_checks": ["Plane-wave PAW DFT, on perfect crystals at zero pressure, some of which may really be disordered, or stable only at another pressure or temperature. The main method is r²SCAN. The linearised Boltzmann equation was solved at 295 K, at each functional's own 0 K lattice and without spin–orbit coupling, with harmonic phonons and their couplings from density-functional perturbation theory. It leaves out thermal expansion, anharmonicity, defects and all other scattering. The mean is a third of the Hall tensor's trace, and is negative for electrons. Our Hall coefficients missed their lab check, which was fixed beforehand for equal paths. In 15 nonmagnetic compounds at room temperature, two of them silicides and none an aluminide, the main method's differed from the measured ones by a median 59%, with one sign wrong, and 5 of 14 elements' signs were wrong too. For equal times the compounds' differed by 57%, with no sign wrong. With the phonons' own scattering they differed by 39%, with no sign wrong, in the 14 that gave a value. Most of the measurements are of films or were read off figures, and three doubtful ones were left out. Other studies of three of our worst misses, which we looked for only afterwards, differ from those used by up to tenfold and lie nearer to ours, so these figures may overstate our errors up to twofold."], "members": [{"member": "AuAl2 (Fm-3m)", "r²SCAN": 1.77, "PBEsol": 1.75, "RPBE": 1.77}, {"member": "AuGa2 (Fm-3m)", "r²SCAN": 1.24, "PBEsol": 1.08, "RPBE": 0.761}, {"member": "AuIn2 (Fm-3m)", "r²SCAN": 1.75, "PBEsol": 1.68, "RPBE": 0.698}], "agreement": {"margin": 0.05, "all methods": {"on_each_member's_sign": {"agree": 3, "disagree": 0}, "on_each_pair's_order": {"agree": 1, "disagree": 1, "too_close_to_tell": 1}}, "PBEsol against r²SCAN": {"on_each_member's_sign": {"agree": 3, "disagree": 0}, "on_each_pair's_order": {"agree": 2, "disagree": 0, "too_close_to_tell": 1}, "mean_difference": -0.0833, "mean_absolute_difference_as_percent_of_the_mean_size": 5.3, "mean_absolute_difference_in_changes_between_members_as_percent_of_their_mean_size": 26.4}, "RPBE against r²SCAN": {"on_each_member's_sign": {"agree": 3, "disagree": 0}, "on_each_pair's_order": {"agree": 1, "disagree": 1, "too_close_to_tell": 1}, "mean_difference": -0.51, "mean_absolute_difference_as_percent_of_the_mean_size": 32.2, "mean_absolute_difference_in_changes_between_members_as_percent_of_their_mean_size": 198.5}}}, {"quantity": "the transverse magnetoresistance at 295 K, in 10 T and for a path of 10 nm, in %", "methods_and_checks": ["Plane-wave PAW DFT, on perfect crystals at zero pressure, some of which may really be disordered, or stable only at another pressure or temperature. The main method is r²SCAN. Every method takes the main one's 0 K lattice. The transport is semiclassical, and the scattering isn't calculated: all states are assumed to have equal paths. It's a mean over three axes at right angles, and has no lab check."], "members": [{"member": "AuAl2 (Fm-3m)", "r²SCAN": 0.73, "PBEsol": 0.8, "LAK": 0.73, "HSE06": 0.75, "r²SCAN with spin–orbit coupling": 0.41}, {"member": "AuGa2 (Fm-3m)", "r²SCAN": 0.89, "PBEsol": 0.73, "LAK": 0.95, "HSE06": 0.96, "r²SCAN with spin–orbit coupling": 0.85}, {"member": "AuIn2 (Fm-3m)", "r²SCAN": 1.0, "PBEsol": 0.82, "LAK": 1.2, "HSE06": 1.1, "r²SCAN with spin–orbit coupling": 0.98}], "agreement": {"margin": 0.01, "all methods": {"on_each_member's_sign": {"agree": 3, "disagree": 0}, "on_each_pair's_order": {"agree": 2, "disagree": 1}}, "PBEsol against r²SCAN": {"on_each_member's_sign": {"agree": 3, "disagree": 0}, "on_each_pair's_order": {"agree": 2, "disagree": 1}, "mean_difference": -0.09, "mean_absolute_difference_as_percent_of_the_mean_size": 15.6, "mean_absolute_difference_in_changes_between_members_as_percent_of_their_mean_size": 92.6}, "LAK against r²SCAN": {"on_each_member's_sign": {"agree": 3, "disagree": 0}, "on_each_pair's_order": {"agree": 3, "disagree": 0}, "mean_difference": 0.0867, "mean_absolute_difference_as_percent_of_the_mean_size": 9.9, "mean_absolute_difference_in_changes_between_members_as_percent_of_their_mean_size": 74.1}, "HSE06 against r²SCAN": {"on_each_member's_sign": {"agree": 3, "disagree": 0}, "on_each_pair's_order": {"agree": 3, "disagree": 0}, "mean_difference": 0.0633, "mean_absolute_difference_as_percent_of_the_mean_size": 7.3, "mean_absolute_difference_in_changes_between_members_as_percent_of_their_mean_size": 29.6}, "r²SCAN with spin–orbit coupling against r²SCAN": {"on_each_member's_sign": {"agree": 3, "disagree": 0}, "on_each_pair's_order": {"agree": 3, "disagree": 0}, "mean_difference": -0.127, "mean_absolute_difference_as_percent_of_the_mean_size": 14.5, "mean_absolute_difference_in_changes_between_members_as_percent_of_their_mean_size": 111.1}}}]}